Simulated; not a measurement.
{"formula": "Ni4GeSi3", "space_group": "P2_1/m", "property": "dilute substitutional solute", "of": {"solute": "Ga"}, "method": {"name": "r²SCAN supercell, relaxed in a fixed cell and corrected for its strain", "program": "dft", "known_error": "In pure non-magnetic metals, plain r²SCAN missed 22 measured heats of solution by 0.13 eV on average and up to 0.5, 32 changes of volume by 0.6 Å³ and up to 3.8, with transition metals' the worst, and 18 bindings with a vacancy by 0.07 eV and up to 0.2, and all three heats at saturation were 0.3 to 0.7 eV too high; no compound was checked."}, "notes": ["One atom of Ga took the place of one of Ge or Si or Ni in a supercell of 96 atoms that repeats every 10.4 Å, and the atoms were relaxed in the fixed cell. Each of eight unlike sites was calculated.", "No site between the atoms was calculated. Each relaxation kept its starting symmetry, so a lower form with less would have been missed. Zero-point motion and the entropy of vibrations are left out.", "An element's sites are numbered in the order in which the structure lists them."], "values": {"replaces": "Ge", "heat_of_solution_from_its_element_eV": -0.32, "chemical_potential_of_the_replaced_atom_for_that_heat_from_its_element_eV": 0.0, "heat_of_solution_at_saturation_eV": -0.03, "change_of_volume_Å3_per_solute_atom": -0.7}, "structure": {"cell": {"a": 5.175, "b": 3.358, "c": 11.275, "beta": 90.07}, "sites": [["Ni", "2e", 0.0057, 0.25, 0.0925], ["Ni", "2e", 0.0125, 0.25, 0.592], ["Ni", "2e", 0.4964, 0.25, 0.6533], ["Ni", "2e", 0.5126, 0.25, 0.1521], ["Ge", "2e", 0.1838, 0.25, 0.2921], ["Si", "2e", 0.183, 0.25, 0.7939], ["Si", "2e", 0.6801, 0.25, 0.9586], ["Si", "2e", 0.6818, 0.25, 0.4604]], "relaxed_in": "r²SCAN", "starting_structure": "an ordered model of a disordered alloy, made by putting other elements into a structure from the Materials Project or the Crystallography Open Database and relaxing it with the learned potential PET-OMat"}, "ground_state": {"method": "r²SCAN", "program": "dft", "energy_above_hull_meV_per_atom": 23, "magnetic_order": "none"}, "notes_on_the_results": {"notes": ["Its heat of solution on Ge is −0.32 eV, counted from α-Ga (space group Cmce), so dissolving it gives off heat. That is for the growth of the host that favours the solute most, with a chemical potential, counted from the element at 0 K, of 0.00 eV for Ge, in equilibrium with solid Ni₂Si from the Materials Project and solid NiSi from the Materials Project. It would be −0.25 eV on Si1, −0.17 eV on Si2, −0.13 eV on Si3, 1.82 eV on Ni2, 1.88 eV on Ni1, 1.97 eV on Ni4 and 1.97 eV on Ni3, in the growth that favours each. At saturation the heat on Ge is −0.03 eV, with chemical potentials, counted from the elements at 0 K, of −0.29 eV for Ga and 0.00 eV for Ge, in equilibrium with solid Ni₂Si from the Materials Project, solid NiSi from the Materials Project and solid Ni₆Ga₈Si (structure by analogy). That heat depends on how stable solid Ni₆Ga₈Si really is, for which only a predicted structure was used. With little or no cost even then, it may dissolve far beyond the dilute limit, or form a compound that isn't listed. The host lies 23 meV per atom above its competing phases, which set the chemical potentials. Its own atoms' are on average that much higher, and one element's may be several times that, which would shift the heats.", "Relaxing moves the nearest atoms: 6 Ni by 0.03 Å outwards on average; 2 Si by 0.02 Å inwards on average. By the cell's stress and the host's bulk modulus, each atom of Ga would shrink the crystal by 0.7 Å³, or 6% of a mean atom's volume. No moment was put on the solute."]}, "run_times": {"this_property": ["Choice of a supercell: 2 s on 16 vCPUs (Intel Xeon).", "r²SCAN single point, 19 runs: from 26 s (16 atoms, 864 k-points) to 9.5 min (96 atoms, 144 k-points) on 16 vCPUs (AMD EPYC), summing to 1.7 h.", "r²SCAN relaxation in a fixed cell, 16 runs (96 atoms, 3×3×3 k-mesh): from 2.1 min (4 steps) to 4.8 min (6 steps) on 16 vCPUs (AMD EPYC), summing to 50 min.", "Together these used 40 vCPU-hours.", "Its runs, timed or not, include those on the perfect crystal, but not any shared ones behind its elements' energies and its competing phases."]}}